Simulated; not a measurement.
{"series": "Permittivity and gap: rutile TiO₂ with n times 1 Y for Ti and 1 V for Ti, in the lowest arrangement found, stress-free", "what_changes": "the share", "about": "These values are gathered from the members' own records, and the series may have further members that aren't given here. A pair of members is compared in the methods that have both. The methods disagree on it if two put it in opposite orders, each by more than any stated margin, and it's otherwise too close to tell if one is within that margin. Signs are counted likewise. A percentage is null where the mean size is within the margin. Agreement between methods doesn't show that they're right.", "quantities": [{"quantity": "1000 over the mean static permittivity", "methods_and_checks": [{"for": ["n = 0"], "about": "DFT in VASP at 0 K, in small ordered cells, from structures that the learned potential PET-MAD proposed. Each functional has its own relaxations. A ferroelectric cell's permittivity is that of one frozen domain. So a dopant or strain that makes it more polar can lower it here, and yet raise it at room temperature, by bringing the Curie point nearer. No such permittivity has a check against measurements. Of the checks against measurements that bear on such cells, r²SCAN+rVV10 passed 1 and missed 2, as the members' records say. Undoped rutile TiO₂ is much too soft here. Its permittivity in r²SCAN+rVV10 is about 270 along a and 440 along c, against a measured 90 and 167 at room temperature, and 115 and 251 at 4 K (Samara and Peercy). So it probably turns polar too readily with strain or dopants. In PBEsol even the stress-free crystal distorts, by its vibration at (½, ½, ¼), which the real one doesn't."}, {"for": ["n = 1 in 16 formula units, Ti₁₄YVO₃₂", "n = 1 in 8 formula units, Ti₆YVO₁₆"], "about": "DFT in VASP at 0 K, in small ordered cells, from structures that the learned potential PET-MAD proposed. Each functional has its own relaxations. A ferroelectric cell's permittivity is that of one frozen domain. So a dopant or strain that makes it more polar can lower it here, and yet raise it at room temperature, by bringing the Curie point nearer. No such permittivity has a check against measurements. Of the checks against measurements that bear on such cells, r²SCAN+rVV10 passed 1 and missed 3, as the members' records say. It missed the check of changes with doping and alloying. A doped cell is one arrangement in one shape of cell, either of which can decide the sign of a change. Undoped rutile TiO₂ is much too soft here. Its permittivity in r²SCAN+rVV10 is about 270 along a and 440 along c, against a measured 90 and 167 at room temperature, and 115 and 251 at 4 K (Samara and Peercy). So it probably turns polar too readily with strain or dopants. In PBEsol even the stress-free crystal distorts, by its vibration at (½, ½, ¼), which the real one doesn't."}], "members": [{"member": "n = 0", "note": "Its own record lists a doubt.", "r²SCAN+rVV10": 3.1, "PBEsol": 2.1, "LDA": 4.1}, {"member": "n = 1 in 16 formula units, Ti₁₄YVO₃₂", "note": "By formal charges, its ions' shifts give a polarisation in µC/cm² of 4.2 in r²SCAN+rVV10, 4.3 in PBEsol and 5.5 in the LDA. Its own record lists a doubt.", "r²SCAN+rVV10": 6.0, "PBEsol": 4.5, "LDA": 4.9}, {"member": "n = 1 in 8 formula units, Ti₆YVO₁₆", "note": "As the cell repeats, its added Y and V atoms form endless rows of sites under 4.7 Å apart. By formal charges, its ions' shifts give a polarisation in µC/cm² of 9.9 in r²SCAN+rVV10, 10.9 in PBEsol and 10.6 in the LDA. Its own record lists a doubt.", "r²SCAN+rVV10": 16.0, "PBEsol": 15.6, "LDA": 14.0}], "agreement": {"margin": 0.4, "all methods": {"on_each_member's_sign": {"agree": 3, "disagree": 0}, "on_each_pair's_order": {"agree": 3, "disagree": 0}}, "PBEsol against r²SCAN+rVV10": {"on_each_member's_sign": {"agree": 3, "disagree": 0}, "on_each_pair's_order": {"agree": 3, "disagree": 0}, "mean_difference": -0.967, "mean_absolute_difference_as_percent_of_the_mean_size": 11.6, "mean_absolute_difference_in_changes_between_members_as_percent_of_their_mean_size": 8.5}, "LDA against r²SCAN+rVV10": {"on_each_member's_sign": {"agree": 3, "disagree": 0}, "on_each_pair's_order": {"agree": 3, "disagree": 0}, "mean_difference": -0.7, "mean_absolute_difference_as_percent_of_the_mean_size": 16.3, "mean_absolute_difference_in_changes_between_members_as_percent_of_their_mean_size": 23.3}}}, {"quantity": "the permittivity between fields of ±1 MV/cm along the most polarisable axis", "methods_and_checks": [{"for": ["n = 0"], "about": "DFT in VASP at 0 K, in small ordered cells, from structures that the learned potential PET-MAD proposed. Each functional has its own relaxations. Of the checks against measurements that bear on such cells, r²SCAN+rVV10 passed none and missed 1, as the members' records say."}, {"for": ["n = 1 in 16 formula units, Ti₁₄YVO₃₂", "n = 1 in 8 formula units, Ti₆YVO₁₆"], "about": "DFT in VASP at 0 K, in small ordered cells, from structures that the learned potential PET-MAD proposed. Each functional has its own relaxations. Of the checks against measurements that bear on such cells, r²SCAN+rVV10 passed none and missed 1, as the members' records say. A doped cell is one arrangement in one shape of cell, either of which can decide the sign of a change."}], "members": [{"member": "n = 0", "note": "Its own record lists a doubt.", "r²SCAN+rVV10": 304.0, "PBEsol": 415.0, "LDA": 272.0}, {"member": "n = 1 in 16 formula units, Ti₁₄YVO₃₂", "note": "Its own record lists a doubt.", "r²SCAN+rVV10": 241.0, "PBEsol": 305.0, "LDA": 222.0}, {"member": "n = 1 in 8 formula units, Ti₆YVO₁₆", "note": "As the cell repeats, its added Y and V atoms form endless rows of sites under 4.7 Å apart. Its own record lists a doubt.", "r²SCAN+rVV10": 75.5, "PBEsol": 80.7, "LDA": 89.4}], "agreement": {"margin": 8.2, "all methods": {"on_each_member's_sign": {"agree": 3, "disagree": 0}, "on_each_pair's_order": {"agree": 3, "disagree": 0}}, "PBEsol against r²SCAN+rVV10": {"on_each_member's_sign": {"agree": 3, "disagree": 0}, "on_each_pair's_order": {"agree": 3, "disagree": 0}, "mean_difference": 60.1, "mean_absolute_difference_as_percent_of_the_mean_size": 29.0, "mean_absolute_difference_in_changes_between_members_as_percent_of_their_mean_size": 46.3}, "LDA against r²SCAN+rVV10": {"on_each_member's_sign": {"agree": 3, "disagree": 0}, "on_each_pair's_order": {"agree": 3, "disagree": 0}, "mean_difference": -12.4, "mean_absolute_difference_as_percent_of_the_mean_size": 10.5, "mean_absolute_difference_in_changes_between_members_as_percent_of_their_mean_size": 20.1}}}, {"quantity": "the gap, in eV", "methods_and_checks": [{"for": ["n = 0"], "about": "DFT in VASP at 0 K, in small ordered cells, from structures that the learned potential PET-MAD proposed. Each functional has its own relaxations, but for the hybrids and any G₀W₀, which are on the r²SCAN+rVV10 structures. Of the checks against measurements that bear on such cells, HSE06 passed 1 and missed none, as the members' records say."}, {"for": ["n = 1 in 16 formula units, Ti₁₄YVO₃₂", "n = 1 in 8 formula units, Ti₆YVO₁₆"], "about": "DFT in VASP at 0 K, in small ordered cells, from structures that the learned potential PET-MAD proposed. Each functional has its own relaxations, but for the hybrids and any G₀W₀, which are on the r²SCAN+rVV10 structures. Of the checks against measurements that bear on such cells, HSE06 passed 1 and missed none, as the members' records say. A doped cell is one arrangement in one shape of cell, either of which can decide the sign of a change."}], "members": [{"member": "n = 0", "note": "Its own record lists a doubt.", "r²SCAN+rVV10": 2.21, "PBEsol": 1.87, "LDA": 1.84, "HSE06": 3.4, "dielectric-dependent hybrid": 3.0, "G₀W₀": 3.56}, {"member": "n = 1 in 16 formula units, Ti₁₄YVO₃₂", "note": "Its own record lists a doubt.", "r²SCAN+rVV10": 2.04, "PBEsol": 1.77, "LDA": 1.71, "HSE06": 3.14, "dielectric-dependent hybrid": 2.89}, {"member": "n = 1 in 8 formula units, Ti₆YVO₁₆", "note": "As the cell repeats, its added Y and V atoms form endless rows of sites under 4.7 Å apart. Its own record lists a doubt.", "r²SCAN+rVV10": 2.25, "PBEsol": 1.94, "LDA": 1.83, "HSE06": 3.4, "dielectric-dependent hybrid": 3.28}], "agreement": {"margin": 0.02, "all methods": {"on_each_member's_sign": {"agree": 3, "disagree": 0}, "on_each_pair's_order": {"agree": 2, "disagree": 0, "too_close_to_tell": 1}}, "PBEsol against r²SCAN+rVV10": {"on_each_member's_sign": {"agree": 3, "disagree": 0}, "on_each_pair's_order": {"agree": 3, "disagree": 0}, "mean_difference": -0.307, "mean_absolute_difference_as_percent_of_the_mean_size": 14.2, "mean_absolute_difference_in_changes_between_members_as_percent_of_their_mean_size": 33.3}, "LDA against r²SCAN+rVV10": {"on_each_member's_sign": {"agree": 3, "disagree": 0}, "on_each_pair's_order": {"agree": 2, "disagree": 0, "too_close_to_tell": 1}, "mean_difference": -0.373, "mean_absolute_difference_as_percent_of_the_mean_size": 17.2, "mean_absolute_difference_in_changes_between_members_as_percent_of_their_mean_size": 42.9}, "HSE06 against r²SCAN+rVV10": {"on_each_member's_sign": {"agree": 3, "disagree": 0}, "on_each_pair's_order": {"agree": 2, "disagree": 0, "too_close_to_tell": 1}, "mean_difference": 1.15, "mean_absolute_difference_as_percent_of_the_mean_size": 52.9, "mean_absolute_difference_in_changes_between_members_as_percent_of_their_mean_size": 42.9}, "dielectric-dependent hybrid against r²SCAN+rVV10": {"on_each_member's_sign": {"agree": 3, "disagree": 0}, "on_each_pair's_order": {"agree": 3, "disagree": 0}, "mean_difference": 0.89, "mean_absolute_difference_as_percent_of_the_mean_size": 41.1, "mean_absolute_difference_in_changes_between_members_as_percent_of_their_mean_size": 114.3}}}]}